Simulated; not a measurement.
{"property": "formation energy and charge levels of a defect in a 2D semiconductor or insulator", "host": "monolayer WSe₂ (2H) under 4% biaxial tension", "formula": "WSe2", "defect": "Mo on a site of W", "symbol": "Mo_W", "series": ["Atoms on a site of W, in monolayer WSe₂ under 4% biaxial tension, with what is put in changing", "Mo_W in monolayer WSe₂, with the biaxial strain changing"], "method": "Plane-wave PAW DFT in our DFT code, on a free-standing monolayer that repeats only in its plane, with no symmetry and no vibrations. r²SCAN+rVV10 made 50 rough relaxations in a cell of 48 sites at one k-point, from different sites, remade bonds, random moves and net spins, and from the lowest neutral shapes among 120 relaxations in the learned potential PET-MAD and in another. r²SCAN+rVV10 relaxed the lowest few at each charge in the main cell of 108 sites at Γ, and HSE06, which has no dispersion here, relaxed the lowest few of those, and each charge's shape at the next. r²SCAN+rVV10 also tried HSE06's lowest. rev-vdW-DF2 relaxed only r²SCAN+rVV10's lowest, or failing that HSE06's. Each of these three functionals has its own lattice, which is strained and held. Forces were brought under 0.025 eV/Å. The charges from −2 to +2 were tried. The screened hybrid is a single point on HSE06's structure. It is r²SCAN with a share of exact exchange that follows the sheet's calculated screening, from 6% at short range to 100% at long range. Spin–orbit coupling is only in the values that name it, which are single points with any moment along the normal. Each listed charge's lowest state in the main cell was tested by our DFT code's search for lower electronic states. A charged cell is corrected to a lone defect by our own form of the dielectric-slab correction (after Komsa and others, Phys. Rev. X 4, 031044), with r²SCAN+rVV10's static polarisabilities and the far atoms' potentials.", "lab_check_and_known_error": "This kind missed its lab check for levels, sites and ionisation energies, and passed it for the type of doping. The levels were measured by tunnelling in Mo and W dichalcogenides on substrates, while these sheets are free, and are themselves uncertain by 0.1 to 0.35 eV. With spin–orbit shifts added, HSE06's one-electron levels missed 21 measured depths by 0.30 eV on average (14% of the gap, against a mark of 10%), mostly by being shallower, and ordered 87% of clearly different pairs rightly. Its charge transition levels missed 12 by 0.29 eV (15%), the screened hybrid's by 0.27 (14%), and both ordered only 55% rightly. HSE06 had the measured type of doping in 24 of 26 cases, and the site, shape or spin in 10 of 14, some of them measured on thicker crystals, and two hosts' ionisation energies missed by 3% on average. Before doubtful measurements were set aside those were 25 of 29, 10 of 15 and, for three hosts, 6%. No formation energy was checked against a measurement. In r²SCAN+rVV10, and mostly in Mo and W dichalcogenides, a cell about twice as large moved formation energies and levels by 0.02 eV on average (under 1% of the mean energy or gap), though a shallow carrier's can move by 0.2. In that functional VASP repeated 49 formation energies to 0.02 eV on average (0.7% of their mean size), and 99 levels to under 0.01 eV (0.3% of the gap). In 59 cases from across this kind, a search with three times the starts found an HSE06 state that was over 0.1 eV lower (4% of a typical gap) at 10 of 195 charges, by up to 0.85 eV, though at none in a Mo or W dichalcogenide.", "definitions": "A defect counts as named while its guests stay near their sites and no other atom leaves its own by most of a bond. Other defects of the same atoms, such as swaps, weren't searched in full. Charge transition levels are thermodynamic, between the lowest shapes and spins found at each charge, and include the weakly screened energy of charging a sheet in vacuum. Of the band gaps, only the screened hybrid's and G₀W₀'s have that energy too, so a level just beyond another method's edge (a negative depth) can be inside a free sheet's gap. The screened hybrid's depths can be a few tenths of an eV too large, as its gap is mostly wider than G₀W₀'s and lacks spin–orbit coupling. A substrate or a dielectric would narrow the gap, and make donors and acceptors shallower. A carrier spreads over the cell if its mean weight on the outer half of the atoms is over 60% of that on all. A charge that is only such a carrier isn't counted, and a method that doesn't hold a charge has no value for its levels. A defect that is positive at mid-gap acts as a donor, and one that is negative as an acceptor, while a neutral one may still be a deep trap. There two charges are given where a level lies within 0.1 eV, and a neutral defect's spread carrier counts as given up. The screening length is 2π times the in-plane polarisability. One-electron levels are Kohn–Sham eigenvalues above that method's valence band, aligned by the far atoms with no charge correction. They're among the ten bands on either side of the last filled one, less those that spread over the cell. Without spin or spin–orbit coupling each holds two electrons. HSE06's solid reservoirs have r²SCAN+rVV10's cells, which are scaled to its own minimum unless they hold layers, chains or molecules. In a limit that is rich in one of the host's elements, the monolayer sets the other's, and no further compound is considered. A method in which the monolayer is unstable against its elements has no such limits. Heights count from the bent sheet, and nearest atoms are in Å from the defect's middle, with z along the normal. Moments are Hirshfeld's. A small v is a vacancy.", "notes": ["At the charge +2, r²SCAN+rVV10 didn't hold a further hole at the defect.", "At the charge +1, r²SCAN+rVV10 didn't hold a further hole at the defect.", "At the charge -1, r²SCAN+rVV10 didn't hold a further electron at the defect.", "At the charge -2, r²SCAN+rVV10 didn't hold a further electron at the defect."], "host_values": {"lattice_constants_Å": {"HSE06": [3.419], "r²SCAN+rVV10": [3.431], "rev-vdW-DF2": [3.437]}, "bonds_in_HSE06_Å": {"W–Se": [2.55]}, "band_gap_eV": {"HSE06": 1.49, "screened hybrid": 1.95, "r²SCAN+rVV10": 1.12, "rev-vdW-DF2": 1.09, "r²SCAN+rVV10 with spin–orbit coupling": 0.96}, "valence_band_from_the_vacuum_eV": {"HSE06": -5.59, "screened hybrid": -5.85, "r²SCAN+rVV10": -5.4, "rev-vdW-DF2": -5.42, "r²SCAN+rVV10 with spin–orbit coupling": -5.26}, "static_screening_length_in_r²SCAN+rVV10_Å": 47.7, "formation_energy_eV_per_formula_unit": {"HSE06": -1.8, "r²SCAN+rVV10": -1.48, "rev-vdW-DF2": -1.35}}, "formation_energy_when_neutral_eV": {"from bcc Mo and bcc W": {"HSE06": -0.39, "r²SCAN+rVV10": -0.47, "rev-vdW-DF2": -0.4}, "on the two limits": "They are lower bounds, since a guest's own compounds with the host's elements may form first, which can raise them by several eV.", "W-rich, with Mo from bcc Mo": {"HSE06": -0.39, "r²SCAN+rVV10": -0.47, "rev-vdW-DF2": -0.4}, "Se-rich, with Mo from bcc Mo": {"HSE06": -2.19, "r²SCAN+rVV10": -1.95, "rev-vdW-DF2": -1.75}}, "charge_with_the_Fermi_level_at_mid_gap": {"HSE06": "0", "screened hybrid": "0", "r²SCAN+rVV10": "0", "rev-vdW-DF2": "0"}, "charges_stable_within_the_gap": {"HSE06": [0], "screened hybrid": [0]}, "charge_transition_levels": [], "agreement_of_the_methods": "HSE06, r²SCAN+rVV10 and rev-vdW-DF2 agree on the sign of the formation energy from the elements, and span 0.08 eV, or 17% of the largest. HSE06, screened hybrid, r²SCAN+rVV10 and rev-vdW-DF2 agree on its charge at mid-gap.", "states": [{"charge": 0, "method": "HSE06", "net_spin_μB": 0, "structure": "One Mo lies on a site of W, with 6 Se at 2.55 Å and 6 W at 3.42 Å.", "Bader_charges_e": ["Mo +1.06"], "one_electron_levels_in_the_gap_eV": {"HSE06": [], "r²SCAN+rVV10 with spin–orbit coupling": []}, "nearest_atoms": ["Mo 0.00 0.00 0.00", "Se -1.71 -0.99 1.61", "Se 0.00 1.98 1.62", "Se 0.00 1.98 -1.61", "Se 1.71 -0.99 -1.61", "Se -1.71 -0.99 -1.62", "Se 1.71 -0.99 1.62", "W 1.70 2.96 0.00", "W -1.71 -2.96 0.00", "W -1.70 2.96 0.00", "W -3.42 -0.01 -0.01", "W 1.71 -2.96 0.00", "W 3.42 -0.01 0.01"]}], "run_times": ["r²SCAN+rVV10 single point in our DFT code (48 atoms): 34 s on 4 vCPUs (Intel Xeon).", "r²SCAN+rVV10 rough relaxations of the search, up to eight in turn, in our DFT code, 13 runs (48 atoms): 66 to 1,309 s each on 4 vCPUs (AMD EPYC 9755).", "relaxations with a learned potential, and not DFT (48 atoms): 2 s on one shared H100.", "relaxations with the learned potential PET-MAD, and not DFT (48 atoms): 67 s on 16 vCPUs (Intel Xeon).", "r²SCAN+rVV10 single point in our DFT code, 3 runs (108 atoms): 64 to 84 s each on 16 vCPUs (AMD EPYC 9755, Intel Xeon, Intel Xeon 6975P-C).", "r²SCAN+rVV10 relaxation in our DFT code, 5 runs (108 atoms): 110 to 298 s each on 16 vCPUs (AMD EPYC 9755, Intel Xeon 6975P-C).", "HSE06 single point in our DFT code (108 atoms): 291 s on 16 vCPUs (AMD EPYC 9755).", "HSE06 relaxation in our DFT code (108 atoms): 15 s on one H100.", "HSE06 search for a lower electronic state in our DFT code (108 atoms): 57 s on one H100.", "r²SCAN+rVV10 search for a lower electronic state in our DFT code (108 atoms): 632 s on 16 vCPUs (Intel Xeon 6975P-C).", "screened hybrid single point in our DFT code (108 atoms): 25 s on one H100.", "screened hybrid single point with a search for a lower electronic state in our DFT code (108 atoms): 45 s on one H100.", "rev-vdW-DF2 single point in our DFT code (108 atoms): 64 s on 16 vCPUs (Intel Xeon).", "rev-vdW-DF2 relaxation with a search for a lower electronic state in our DFT code (108 atoms): 98 s on 16 vCPUs (Intel Xeon 6975P-C).", "r²SCAN+rVV10 spin–orbit single point in our DFT code (108 atoms): 15 s on one H100.", "r²SCAN+rVV10 spin–orbit single point with a search for a lower electronic state in our DFT code (108 atoms): 20 s on one H100."]}